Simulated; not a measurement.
{"formula": "CaP2O6", "space_group": "Cc", "property": "point defect", "of": {"defect": "O vacancy", "site": ["O", "4a", 0.1565, 0.2236, 0.6451]}, "method": {"name": "DD-RSH-CAM supercell at one k-point, with the atoms held where r²SCAN left them after a search in PBEsol, and corrected for its size", "program": "VASP 6.6.1, with our DFT code for the band gap and the permittivities, and pydefect 0.10.1 for the correction", "known_error": "Seven anion vacancies' levels were 0.2 eV from measured ones on average."}, "notes": ["Only the nearest neighbours are listed, so longer bonds may be left out.", "In our tests on nine oxides of Zn, Cd or main-group metals, DD-RSH-CAM's gap was always wider than the measured one, by 0.7 eV on average. So this gap may be too wide, and levels may lie nearer one edge or both than is given.", "The remaining notes are on the crystal's structure and ground state.", "A real form can lie above another if it is made at high pressure or temperature. DFT can also misrank two forms, as r²SCAN puts rutile above anatase, and hcp Co above bcc.", "The gap in r²SCAN is typically 20 to 30% too narrow, by our tests."], "caution": "Some of these results are doubtful; see the notes after them.", "values": {"host_band_gap_eV": 10.5, "stable_charges": [2, 0], "further_charges_may_be_stable": true, "transition_levels": [{"charges": "+2/0", "above_valence_band_eV": 5.02, "below_conduction_band_eV": 5.48}]}, "structure": {"cell": {"a": 13.694, "b": 20.015, "c": 6.757, "beta": 94.62}, "sites": [["Ca", "4a", 0, 0.0526, 0], ["Ca", "4a", -0.0005, 0.432, 0.508], ["Ca", "4a", 0.2429, 0.3096, 0.5157], ["Ca", "4a", 0.2569, 0.1919, 0.9923], ["P", "4a", 0.0733, 0.2939, 0.1738], ["P", "4a", 0.0854, 0.1681, 0.6642], ["P", "4a", 0.1696, 0.0703, 0.3736], ["P", "4a", 0.1854, 0.4452, 0.8353], ["P", "4a", 0.3173, 0.445, 0.1964], ["P", "4a", 0.3497, 0.0674, 0.6288], ["P", "4a", 0.4196, 0.1774, 0.3646], ["P", "4a", 0.4368, 0.3131, 0.8367], ["O", "4a", 0.0163, 0.2299, 0.2362], ["O", "4a", 0.0295, 0.3059, 0.951], ["O", "4a", 0.0558, 0.3516, 0.3047], ["O", "4a", 0.0768, 0.146, 0.873], ["O", "4a", 0.1029, 0.0159, 0.2922], ["O", "4a", 0.109, 0.4895, 0.9065], ["O", "4a", 0.1126, 0.1048, 0.5414], ["O", "4a", 0.1565, 0.2236, 0.6451], ["O", "4a", 0.1522, 0.3902, 0.6963], ["O", "4a", 0.1785, 0.2745, 0.1696], ["O", "4a", 0.2069, 0.1196, 0.2351], ["O", "4a", 0.2505, 0.4124, 0.0183], ["O", "4a", 0.2586, 0.0347, 0.502], ["O", "4a", 0.2658, 0.4856, 0.7288], ["O", "4a", 0.3183, 0.1124, 0.7867], ["O", "4a", 0.3172, 0.4007, 0.3732], ["O", "4a", 0.3396, 0.2787, 0.8297], ["O", "4a", 0.3515, 0.2301, 0.4209], ["O", "4a", 0.4037, 0.1073, 0.4674], ["O", "4a", 0.4174, 0.0121, 0.6981], ["O", "4a", 0.4175, 0.4629, 0.1406], ["O", "4a", 0.4217, 0.1623, 0.1483], ["O", "4a", 0.4393, 0.3802, 0.745], ["O", "4a", 0.4789, 0.3134, 0.0656]], "relaxed_in": "r²SCAN", "starting_structure": "a measured one from the Crystallography Open Database"}, "ground_state": {"method": "r²SCAN", "program": "our DFT code", "energy_above_hull_meV_per_atom": 18, "magnetic_order": "none"}, "notes_on_the_results": {"notes": ["Charges from +2 to 0 were calculated, in a supercell of 144 atoms whose images lie 13.5 Å apart. There, at one mean-value k-point, away from Γ, VASP relaxed eight defect structures with PBEsol, and then, with r²SCAN, the best at each charge that the defect held. A relaxation stops, often at its first step in the second functional, once it is predicted to gain under 4 meV more in the first or 8 meV in the second, and that gain is counted. One that runs out of steps may have up to 50 meV left. The size correction (after Kumagai and Oba) uses a static permittivity of 5.8 to 13.6 by axis. Of three sites it is on the one that is lowest at a charge of +2, by 0.64 and 2.41 eV in PBEsol. Its other charges were started only there, and on another site its levels may differ. Of the 24 sites that O has, only three were calculated.", "VASP then ran DD-RSH-CAM on three of the defect's structures and on the perfect cell, with the atoms held. Those are the states that were stable in r²SCAN or might become so, and the hybrid hasn't tested any other charge. The valence-band top is the perfect cell's highest level, moved by r²SCAN's step from its k-point to the true top, and the gap of 10.5 eV is DD-RSH-CAM's by our DFT code. DD-RSH-CAM's share of exact exchange falls from 100% at short range to 39% at long range, which is the inverse of the crystal's electronic permittivity, and is half way between at 0.3 Å.", "As the Fermi level rises through the gap, the defect's charge goes from +2 to 0. (+2/0) lies 5.02 eV above the valence-band top and 5.48 eV below the conduction-band bottom. It takes more than one electron at once (negative U), and there the charge +1 lies 0.96 eV higher. No negative state was found to be stable in the gap.", "Counting from the valence-band top, the study from r²SCAN's energies, in HSE06's gap of 7.7 eV, has (+2/0) at 2.88 eV. That puts (+2/0) 4.81 eV below HSE06's conduction-band bottom.", "At a charge of +2, one P atom nearby moves 1.3 Å away from the site, and then has 4 O at 1.46 to 1.66 Å. At a charge of 0, its nearest P (at first 1.49 Å away) moves about 0.3 Å inwards.", "At a charge of 0, DD-RSH-CAM leaves a force of 1.4 eV/Å, net of any in the perfect cell, on an atom, so that state might gain up to some tenths of an eV by relaxing.", "No run was made at a negative charge, since the search stops where PBEsol shows no level of the defect's own for more electrons, so such a state isn't ruled out.", "The remaining notes are on the crystal's structure and ground state.", "The crystal lies 18 meV per atom above another structure of this formula, a measured one (COD 4000621) in space group Cc too but with its atoms arranged differently."]}, "run_times": {"this_property": ["Our DFT code, r²SCAN DFPT permittivity and Born charges with their ground state (72 atoms, 12 k-points, further k-points of its own for the field's response): 2.5 min on 16 vCPUs (Intel Xeon).", "Our DFT code, RPA@r²SCAN dielectric matrix at one q-point with its ground state (72 atoms, 2 k-points, 3,850 empty bands, 100 eV screening cutoff): 6.7 min on 16 vCPUs (AMD EPYC).", "Our DFT code, DD-RSH-CAM single point (72 atoms, 6 k-points): 5.2 min on 32 vCPUs (Intel Xeon).", "Our DFT code, DD-RSH-CAM's screened stand-in single point with band energies (72 atoms, 6 k-points, bands at 1 k-point): 12 min on 32 vCPUs (Intel Xeon).", "Our DFT code, r²SCAN single point (72 atoms, 12 k-points): 14 s on 16 vCPUs (AMD EPYC).", "Our DFT code, HSE06 single point with band energies (72 atoms, 6 k-points, bands at 1 k-point): 6.5 min on 32 vCPUs (AMD EPYC).", "Our DFT code, r²SCAN single point with band energies (72 atoms, 24 k-points, bands at 4 k-points): 42 s on 16 vCPUs (AMD EPYC).", "Our DFT code, r²SCAN DFPT Γ-point phonons, permittivity and Born charges with their ground state (72 atoms, 12 k-points, further k-points of its own for the field's response): 9.6 min on 16 vCPUs (AMD EPYC).", "pydefect, finite-size charge corrections, 10 runs: 2 to 4 s each on 4 vCPUs, summing to 30 s.", "Its runs, timed or not, include those on the perfect crystal, and the semilocal search for the defect's structures."]}}